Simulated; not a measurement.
{"formula": "Zr2Ga3Al3", "space_group": "Pmmm", "property": "optical response and colour of a metal", "method": {"name": "r²SCAN", "program": "dft", "known_error": "In our tests on 21 metals, its reflectance near 633 nm missed the measured one by 4 percentage points in the median, but by 19 to 28 in copper, TiN and AuAl₂, and in an earlier test by 38 in VN."}, "notes": ["The spectrum is that of independent particles, without local fields or spin–orbit coupling. The free electrons' damping isn't calculated, but taken as 0.1 eV. The transitions between bands are smeared by 0.1 eV, and their lifetimes, which would smooth peaks and dips, are left out.", "A reflectance is a flat surface's at normal incidence, and the colour is that of its mirror reflection in daylight. They and ε are means over polarisations. The film is free-standing and has that mean ε, and the sunlight is AM1.5G. The sphere is far smaller than the wavelength, and a value for a range is a mean over photon energy. The dip is the lowest clear local minimum from 390 to 750 nm, and its place is only rough.", "The lowest plasmon is taken as the first energy at which ε₁ rises through zero with an ε₂ under 2, or under 5 if that zero is sharp. The strongest peak of energy loss can lie far higher. Over 8 eV ε₁ often grazes zero, so the plasmon can be many eV wide, and another zero could have counted. Its energy hasn't been tested against measurement."], "structure": {"cell": {"a": 4.039, "b": 4.075, "c": 8.255}, "sites": [["Zr", "2q", 0, 0, 0.2442], ["Ga", "1b", 0.5, 0, 0], ["Ga", "2t", 0.5, 0.5, 0.2606], ["Al", "1d", 0.5, 0, 0.5], ["Al", "1e", 0, 0.5, 0], ["Al", "1g", 0, 0.5, 0.5]], "relaxed_in": "r²SCAN", "starting_structure": "a calculated one from the Alexandria database"}, "values": {"unscreened_plasma_energy_of_free_electrons_eV": 6.38, "least_unscreened_plasma_energy_over_polarisations_eV": 6.08, "polarisation_of_plasmon_and_onset": "along c", "lowest_plasmon_eV": 15.58, "interband_onset_eV": null, "reflectance_percent": {"450 nm": 52, "550 nm": 47, "633 nm": 52, "650 nm": 53}, "permittivity_at_633_nm": {"ε1": -2.4, "ε2": 14}, "dip_in_reflectance": {"wavelength_nm": 530, "reflectance_percent": 47}, "interband_ε2": {"0.5 eV": 78, "0.75 eV": 43, "1 eV": 30, "1.25 eV": 22, "1.5 eV": 17, "2 eV": 14, "3 eV": 21, "5 eV": 14}, "plasmonic_quality_−ε1/ε2_at_633_nm": 0.17, "colour_CIELAB": {"L*": 75, "a*": 4, "b*": -3, "C*": 6}, "sunlight_absorbed_by_an_opaque_piece_percent": 35, "daylight_through_a_10_nm_film_percent": 29, "width_of_hyperbolic_range_eV": 0.0, "absorption_of_a_small_sphere_in_water_um2_per_um3": {"400 to 700 nm": 14, "700 to 1350 nm": 5.1}, "mean_interband_ε2_from_800_to_2500_nm": 35}, "ground_state": {"method": "r²SCAN", "program": "dft", "energy_above_hull_meV_per_atom": 61, "magnetic_order": "none"}, "notes_on_the_results": {"notes": ["The free electrons' plasma energy is 6.38 eV (6.1 along a, 6.1 along b and 6.9 along c). The plasmon is given for light polarised along c, where the crystal conducts best. That polarisation's ε₁ first rises through zero at 2.06 eV, but with an ε₂ of 13 that is too damped to count as a plasmon. The lowest zero that is sharp, or has little loss, is the plasmon at 15.58 eV.", "Up to 8 eV, the mean ε₂ of the transitions between bands has a local peak of 21 at 3.0 eV. For light polarised along c, the ε₂ of the transitions between bands is already over 1 at 0.3 eV, the lowest energy that is looked at, so no onset is given. A clear window, in which it stays under 1 just above the plasmon, is looked for only where the plasmon lies under 5 eV.", "The absorption of a small sphere of it in water has no strong, clear peak between 0.5 and 5 eV, but rises to 37 μm² per μm³ by 5 eV. The sphere's plasmon needs ε₁ near −3.5 and a small ε₂.", "From 2.07 eV to 2.15 eV, ε₁ is negative for one polarisation and positive for another, and that is the widest of several such stretches. But to count as hyperbolic it has to be larger in size than ε₂ in both, and no such range is 0.05 eV wide. Within that stretch it comes nearest at 2.10 eV, where ε is −0.80 + 14i along a, −0.07 + 15i along b and 0.72 + 14i along c.", "The remaining notes are on the crystal's structure and ground state.", "Another structure of this formula, one from our own calculations in space group I4mm, lies 60 meV per atom below the crystal."]}, "run_times": {"this_property": ["r²SCAN single point with independent-particle optics (8 atoms, 448 k-points, 224-point k-mesh for the optics, 89 bands, k·p interpolation between the k-points): 66 s on 4 vCPUs (AMD EPYC)."]}}